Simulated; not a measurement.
{"formula": "Fe6AlSi", "space_group": "P4/mmm", "property": "surface energy and work function", "of": {"face": "(0 0 1)", "terminations": ["FeSi, with 2 Fe at 1.77 Å beneath it as cut", "2 Fe, with FeAl at 1.85 Å beneath it as cut"]}, "method": {"name": "r²SCAN on a slab", "program": "dft", "known_error": "In our r²SCAN tests on four faces of Fe and Ni, work functions were 0.25 to 1.0 eV too low, and Fe's mean surface energy matched measurement; other magnets' are untested."}, "notes": ["The slab was started in the crystal's magnetic order, and no other was tried at the face.", "The surface stress is rough: in our test on one face of a metal, it went from 0.8 to 1.9 N/m with the mesh and the thickness.", "The moments are sizes, for each element's outermost atoms, however deep those lie. Each is within a sphere whose radius is about 0.4 of its atom's shortest bond, so a change in that bond at the face changes the value by that alone.", "The cut breaks 30.7 Fe–Fe (2.53 Å) and 30.7 Fe–Si (2.53 Å) bonds per nm², for the two new faces together.", "The slab's two sides differ, so its energy and stress are their means, and any pair of numbers is in the order of the terminations.", "The slab is bare and stoichiometric. A learned potential (PET-OMat) chose its cut and starting positions, from which r²SCAN relaxed it, with its middle held. A reconstruction may have been missed, and no other thickness was tried.", "The remaining notes are on the crystal's structure and ground state.", "r²SCAN puts the magnetic metals Cr, Fe and Co too low in energy beside many of their compounds, so one that has been made can seem unstable, most of all where that element is among its competing phases.", "r²SCAN can give a metal moments that are too large, or that the real one lacks, and can choose the wrong order."], "values": {"mean_surface_energy_J_per_m2": 2.4, "work_function_eV": [4.56, 4.66], "mean_tensile_surface_stress_averaged_over_directions_N_per_m": 2.7, "outer_atoms_move_out_from_slab_middle_A": [{"Si": 0.0, "Fe": 0.06}, {"Fe": -0.02}], "moment_within_spheres_of_topmost_atoms_μB": [{"Fe": 2.87}, {"Fe": 2.99}], "their_moment_within_spheres_in_the_crystal_μB": [{"Fe": 2.52}, {"Fe": 2.57}]}, "structure": {"cell": {"a": 3.609, "c": 7.251}, "sites": [["Fe", "1a", 0, 0, 0], ["Fe", "1b", 0, 0, 0.5], ["Fe", "4i", 0, 0.5, 0.2554], ["Al", "1c", 0.5, 0.5, 0], ["Si", "1d", 0.5, 0.5, 0.5]], "relaxed_in": "r²SCAN", "starting_structure": "a guess, made by putting other elements into another crystal's structure, and relaxing or resizing it with learned potentials", "slab": {"atoms": 16, "thickness_A": 14.5, "surface_cell": {"a": 3.61, "b": 3.61, "gamma": 90.0}}}, "ground_state": {"method": "r²SCAN", "program": "dft", "energy_above_hull_meV_per_atom": 9, "magnetic_order": "ferromagnetic"}, "notes_on_the_results": {"notes": ["Another cut of this face gives 2.34 J/m², as the mean of its two sides."]}, "run_times": {"this_property": ["The learned potential PET-OMat, first guess at the structure, which DFT may not use (8 atoms): 9 s on 4 vCPUs (Intel Xeon).", "The learned potential PET-OMat, screening and relaxations of candidate slabs, 3 runs (at most 96 atoms): from 24 s (1 face) to 2.3 min (13 faces) on 16 vCPUs (AMD EPYC), summing to 3.2 min.", "r²SCAN relaxation in a fixed cell, 4 runs (spin-polarised, cell with vacuum): from 27 s (16 atoms, 100 k-points, 5 steps) to 1.7 min (40 atoms, 40 k-points, 5 steps) on 16 vCPUs (AMD EPYC), summing to 3.7 min.", "r²SCAN single point, 7 runs (spin-polarised): from 12 s (8 atoms, 2,025 k-points) to 86 s (40 atoms, 77 k-points, cell with vacuum) on 16 vCPUs (AMD EPYC), summing to 5.7 min.", "Together these used 3.4 vCPU-hours.", "These runs were for 4 cuts of its faces together."]}}